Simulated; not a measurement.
{"film": "amorphous In–Ga–Zn oxide (In:Ga:Zn = 2:1:1)", "defect": "one added H", "method": "Plane-wave PAW DFT in VASP 6.6.1, with the potentials In_d, Ga_d_GW, Zn, O and H, at 450 eV, in a periodic amorphous cell of about 72 metal atoms, made self-consistent at the one k-point (¼, ¼, ¼). Each run begins with a rough one in PBEsol, which in a charged cell gives a BRMIX warning, as it starts from neutral atoms. Every run is a single point at a structure that r²SCAN relaxed in our DFT code, in a cell that a learned potential had quenched. A defect's structure is a minimum from a search about one site. It needn't be the lowest there, nor its charge the stable one. The cell has one defect for about 100 O, and a uniform background cancels any charge. Its O are matched to the perfect film's by the least movement, which also names any vacant site, and a distance from the defect is from the nearest of that site and its H. r²SCAN and LAK are meta-GGAs, and HSE06 is a screened hybrid. A quadrupole coupling, as NMR sees it, is C_Q = eQV_zz/h, where V_zz is the largest principal value in size of the electric field gradient at the nucleus, with the atoms at rest and no spin. η is that tensor's asymmetry, from 0 to 1, and near 1 the sign of C_Q means little. Q is 2.85783 for ²H, −25.58 for ¹⁷O, 772 for ¹¹⁵In, 107 for ⁷¹Ga and 122 for ⁶⁷Zn, in mb (Pyykkö, Mol. Phys. 116, 1328, 2018), the last good to 8%. The cores are frozen, so their polarisation is left out. The atoms described are any H, any hydroxyl's O, the nearest metal to any H on metal and, where electrons are trapped, the nearby metal or pair of metals whose spheres gain most s electrons in r²SCAN. Beside an H, those must also match the metals that hold the electrons in our DFT code. If that leaves no O or no metal, the most changed one is added, which is that within 4 Å whose 1s level the defect moves most, up or down. In, Ga and Zn count as bonded to O within 2.65, 2.35 and 2.5 Å, and to H within 2.45, 2.2 and 2.25, and H to O within 1.3.", "film's_making": "The film is modelled by 8 cubic, periodic and stoichiometric cells of 171 atoms, with no surface and no hydrogen of their own. A learned potential cooled each from a melt, at 10 K/ps from 1,900 to 700 K, at no pressure. r²SCAN relaxed the cells to zero pressure, though a cube keeps a shear stress of about 1 GPa, and aged them: it put a vacancy (neutral, and +2) or a proton at each O, or a hydride beside each metal atom, relaxed, undid that and relaxed again, and kept any form that was over 0.04 eV lower with no O–O or metal–metal bond. A wider search can still find lower ones. A sputtered or ALD film isn't made so, and its structure may differ.", "known_errors": "Against PySCF's r²SCAN with all electrons in 11 small molecules, the gradients at In, Ga and Zn were on average 10 to 12% too small with the usual potentials, and 2 to 4% with semicore ones, which free the next s and p shells. With either they were about 4% too small at O, and 3% too large at H. In four cells of amorphous InGaZnO₄, semicore potentials raised In's by 10%, Ga's by 9% and Zn's by 4%. No value here is corrected for that. In five defects' cells with the usual potentials, a cutoff of 600 eV or four k-points moved an element's in r²SCAN by under 1% on average. No larger cell was tried, and no second code has repeated a film.", "lab_check": "Against seven measured couplings of Zn, Ga and O in crystalline oxides and hydroxides, r²SCAN's median miss was 20%, which misses our bar of 15%, LAK's 20% and HSE06's 18%. r²SCAN's were 20 to 26% too small at three Ga, 43% at the one Zn, and up to 17% too large at three O. With semicore potentials, which we tried afterwards, its median miss was 18%. We found none at In or H, or in a film.", "series": "Quadrupole couplings: added H atoms in amorphous In–Ga–Zn oxide (In:Ga:Zn = 2:1:1)", "cell": {"name": "cell 7, site 149", "atoms_with_no_defect": "In36 Ga18 Zn18 O99", "side_Å": 13.11, "film's_density_g/cm³": 6.1}, "charge": "−1", "hydrogen_is": "a hydroxyl", "atoms_within_4_Å_of_the_defect_or_described_below,_by_their_numbers_in_this_cell,_xyz_in_Å": "H 171: 0.00 0.00 0.00; O 82: 0.96 0.07 0.17; O 78: -1.22 1.56 0.59; O 108: -0.62 -1.88 -0.83; In 29: 0.80 1.97 1.13; In 21: 0.95 -1.38 2.01; Zn 56: -1.53 1.60 -1.41; In 18: 1.44 -1.68 -1.42; O 149: -1.16 -1.37 2.13; O 76: 0.80 0.61 2.87; O 134: 2.36 -2.07 0.56; In 19: 1.55 0.98 -2.70; O 138: -2.36 0.02 -2.28; Ga 43: -1.56 -1.63 -2.38; In 28: -1.52 -2.93 0.72; O 157: -0.23 2.09 -2.92; In 33: -1.15 0.96 3.38; O 162: 0.27 -3.58 1.53", "about_this_form": ["A wider search in r²SCAN has since found a lower form at this site and charge.", "In r²SCAN this form's highest filled level lies over the conduction edge or within 0.3 eV of it, so in a larger cell the band may take its electrons.", "Its H is bonded as at charge +1, and metals nearby trap the two further electrons. Except in Ga-rich films with no In, such forms nearly always lie over their site's form at +1 in HSE06, even with the Fermi level at the conduction edge."], "nuclei": [{"nucleus": "²H of atom 171", "is": "a hydroxyl's H", "neighbours_(and_how_many_O_each_metal_has)": "nearest O at 0.976 and 2.07 Å; its O has In at 2.14 Å (5 O), In at 2.35 Å (6 O), In at 2.41 Å (6 O)", "C_Q_MHz": {"r²SCAN": 0.264, "LAK": 0.263, "HSE06": 0.267}, "η": {"r²SCAN": 0.01, "LAK": 0.01, "HSE06": 0.01}}, {"nucleus": "¹⁷O of atom 82", "is": "a hydroxyl's O", "neighbours_(and_how_many_O_each_metal_has)": "In at 2.14 Å (5 O), In at 2.35 Å (6 O), In at 2.41 Å (6 O); H at 0.976 Å", "from_the_defect_Å": 0.98, "in_the_perfect_film": "In at 2.11 Å (5 O), In at 2.12 Å (5 O), In at 2.21 Å (6 O)", "moved_from_there_Å": 1.45, "in_the_perfect_film_in_r²SCAN": {"C_Q_MHz": 5.91, "η": 0.75}, "C_Q_MHz": {"r²SCAN": -5.17, "LAK": -5.62, "HSE06": -5.15}, "η": {"r²SCAN": 0.66, "LAK": 0.59, "HSE06": 0.74}}, {"nucleus": "¹¹⁵In of atom 19", "is": "a metal with a share of the trapped electrons", "neighbours": "O at 2.11, 2.13 and 2.31 Å; nearest metal In at 2.95 Å", "from_the_defect_Å": 3.27, "in_the_perfect_film": "O at 2.02, 2.04, 2.11, 2.16 and 2.45 Å; nearest metal Ga at 3.09 Å", "moved_from_there_Å": 0.58, "s_electrons_gained_in_r²SCAN": 0.21, "in_the_perfect_film_in_r²SCAN": {"C_Q_MHz": -234, "η": 0.38}, "C_Q_MHz": {"r²SCAN": 296, "LAK": 298, "HSE06": 312}, "η": {"r²SCAN": 0.53, "LAK": 0.6, "HSE06": 0.58}}], "other_atoms_within_4_Å": {"columns": "the atom (and its neighbours), its distance from the defect in Å, C_Q in MHz in the perfect film in r²SCAN, the same here in r²SCAN, LAK and HSE06, and η here in r²SCAN", "rows": ["O 78 (In2Zn, was In3Zn) 2.07 2.95 2.64 2.45 2.75 0.57", "O 108 (In2Ga) 2.14 4.65 4.59 4.26 4.82 0.16", "In 29 (5 O) 2.41 -173 380 374 398 0.30", "In 21 (6 O, was 5 O) 2.62 92 -121 -121 -126 0.75", "Zn 56 (4 O) 2.62 -19.0 -16.9 -17.1 -17.3 0.90", "In 18 (6 O) 2.63 -206 205 209 221 0.66", "O 149 (In3Zn) 2.79 3.38 3.96 3.66 4.17 0.44", "O 76 (In4) 3.04 -1.04 -2.67 -2.52 -2.78 0.59", "O 134 (In2GaZn, was In2Ga) 3.19 5.30 3.51 3.32 3.65 0.62", "O 138 (GaZn2) 3.28 5.33 5.32 4.96 5.49 0.42", "Ga 43 (4 O) 3.28 10.9 12.2 12.2 12.8 0.68", "In 28 (5 O) 3.38 175 198 195 207 0.13", "O 157 (InGaZn) 3.60 6.09 5.71 5.29 5.93 0.62", "In 33 (6 O) 3.69 -244 -314 -312 -330 0.49", "O 162 (In3Zn) 3.90 -1.50 -1.84 -1.66 -1.99 0.64"]}, "run_times": ["r²SCAN ground state, with core levels and field gradients, in VASP, 2 runs (171 to 172 atoms): 644 to 908 s each on 16 vCPUs (AMD EPYC, Intel Xeon).", "LAK ground state, with core levels and field gradients, in VASP (172 atoms): 667 s on 16 vCPUs (Intel Xeon).", "HSE06 ground state, with core levels and field gradients, in VASP (172 atoms): 4,868 s on 16 vCPUs (AMD EPYC)."]}